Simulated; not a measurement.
{"formula": "YScZnGa", "space_group": "F-43m", "property": "surface energy and work function", "of": {"face": "(1 1 1)", "terminations": ["half a plane of Zn, with Y at 1.00 Å beneath it as cut", "half a plane of Zn, with Sc at 1.00 Å beneath it as cut"]}, "method": {"name": "r²SCAN on a slab", "program": "dft", "known_error": "In our r²SCAN tests, work functions were 0.2 eV too low on average and up to 0.7 (37 faces of 16 crystals), and five elements' mean surface energies within 21% of measurement; compounds' are untested."}, "notes": ["The surface stress is rough: in our test on one face of a metal, it went from 0.8 to 1.9 N/m with the mesh and the thickness.", "The cut leaves half of one plane on each side, and a face that ends in a whole plane can have very different values.", "The slab's two sides differ, so its energy and stress are their means, and any pair of numbers is in the order of the terminations.", "The slab is bare and stoichiometric. A learned potential (PET-OMat) chose its cut and starting positions, from which r²SCAN relaxed it, with its middle held. A reconstruction may have been missed, and no other thickness was tried."], "values": {"mean_surface_energy_J_per_m2": 1.34, "work_function_eV": [3.53, 3.65], "mean_tensile_surface_stress_averaged_over_directions_N_per_m": 1.5, "outer_atoms_move_out_from_slab_middle_A": [{"Zn": -0.22}, {"Zn": -0.23}]}, "structure": {"cell": {"a": 6.903}, "sites": [["Y", "4a", 0, 0, 0], ["Sc", "4b", 0.5, 0.5, 0.5], ["Zn", "4c", 0.25, 0.25, 0.25], ["Ga", "4d", 0.75, 0.75, 0.75]], "relaxed_in": "r²SCAN", "starting_structure": "a calculated one from the Alexandria database", "slab": {"atoms": 32, "thickness_A": 15.9, "surface_cell": {"a": 4.88, "b": 8.45, "gamma": 90.0}}}, "ground_state": {"method": "r²SCAN", "program": "dft", "energy_above_hull_meV_per_atom": 55, "magnetic_order": "none"}, "notes_on_the_results": {"notes": ["The cut breaks 14.5 Y–Sc (3.45 Å), 9.7 Sc–Zn (2.99 Å), 9.7 Y–Zn (2.99 Å), 4.8 Sc–Ga (2.99 Å) and 4.8 Y–Ga (2.99 Å) bonds per nm², for the two new faces together.", "Another cut of this face gives 1.36 J/m², as the mean of its two sides."]}, "run_times": {"this_property": ["The learned potential PET-OMat, first guess at the structure, which DFT may not use (4 atoms): 7 s on 4 vCPUs (AMD EPYC).", "The learned potential PET-OMat, screening and relaxations of candidate slabs, 3 runs (at most 112 atoms): from 18 s (1 face) to 80 s (8 faces) on 16 vCPUs, summing to 2.0 min.", "r²SCAN relaxation in a fixed cell, 4 runs (cell with vacuum): from 10 s (16 atoms, 64 k-points, 5 steps) to 2.0 min (32 atoms, 40 k-points, 5 steps) on 16 vCPUs, summing to 4.2 min.", "r²SCAN single point, 5 runs: from 9 s (16 atoms, 144 k-points, cell with vacuum) to 92 s (32 atoms, 84 k-points, cell with vacuum) on 16 vCPUs (AMD EPYC), summing to 3.2 min.", "r²SCAN single point, 3 runs (4 atoms): from 51 s (2,448 k-points) to 3.2 min (2,592 k-points) on 4 vCPUs (Intel Xeon), summing to 4.9 min.", "Together these used 2.8 vCPU-hours.", "These runs were for 4 cuts of its faces together."]}}